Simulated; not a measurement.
{"material": "amorphous Hf₆₆Ba₂₃Zr₁₁ oxide", "family": "amorphous high-κ oxides", "design": {"base": "Hf", "second": "Ba", "second_percent": 23, "third": "Zr", "third_percent": 11, "fourth": null, "fourth_percent": 0, "nitrogen": 0}, "nominal_atomic_percent": {"Ba": 8.3, "Hf": 23.83, "O": 63.9, "Zr": 3.97}, "method": "One cell of this glass, which learned potentials quenched from the melt and DFT then relaxed. One cell's values scatter about the glass's. Springs kept the hot anions from pairing. So fast a quench leaves more disorder than a real glass has, and the composition may really crystallise or unmix. VASP then calculated the cells in r²SCAN+rVV10 at one k-point, without spin. A cell counts as relaxed if no force is over 0.15 eV/Å. A learned potential proposes how the ions follow a strain or a field, and directions in which it slides are pinned. That can leave one cell's modulus a fifth too high. The moduli are Voigt's averages, an upper bound. Neighbours are counted within 1.32 times the cation's usual distance to its three nearest anions, and their means are over the cations. The mean bond length averages each kind of bond's median. The formation energy is from the elements' crystals and molecules, whose runs had their own cutoff and k-meshes, with no correction. The electrons' responses are plain r²SCAN's. The spectrum is of independent electrons on a finer mesh, with the empty bands raised by HSE06's shift. Tauc's line is fitted where α is 30,000 to 200,000 per cm, and no gap is given where it ends well below the cells' lowest transitions. The index is at 633 nm, from ε∞ in a finite field, with that spectrum's dispersion.", "check_against_measurements": {"summary": "Against measurements on dense films and bulk glasses of oxides and oxynitrides, this method's mean error, and its root-mean-square error in a change, were: density 1% low and 5% (45 cases); Young's modulus 18% low and 21% (29 cases); index 1% high and 3% (34 cases); dielectric constant κ 3% low and 37% (76 cases); Tauc gap 13% low and 23% (31 cases, and 1 with no value). Over amorphous materials of all sorts, they were 1% high and 2% for 50 bond lengths, and 1% high and 13% for 53 coordination numbers. No formation energy or thermal conductivity was compared.", "properties": {"density": {"bar": "met", "least_change_taken_as_resolved": "12%"}, "Young's modulus": {"bar": "missed, with an error in a change of 21% (23% among films), against a bar of 11% and 64% for predicting no change", "least_change_taken_as_resolved": "26%"}, "refractive index": {"bar": "missed, with an error in a change of 4.1% among films, against a bar of 3.5% and 19% for predicting no change", "least_change_taken_as_resolved": "7%"}, "dielectric constant κ": {"bar": "missed, with an error in a change of 37% (45% among films), against a bar of 15% and 90% for predicting no change", "least_change_taken_as_resolved": "57%"}, "Tauc gap": {"bar": "missed, with an error in a change of 23%, against a bar of 9% and 39% for predicting no change", "least_change_taken_as_resolved": "26%"}, "mean bond length": {"bar": "missed, with an error in a change of 2.7% among films, against a bar of 2% and 22% for predicting no change", "least_change_taken_as_resolved": "4%"}, "mean coordination number": {"bar": "missed, with an error in a change of 13% (15% among films), against a bar of 10% and 69% for predicting no change", "least_change_taken_as_resolved": "17%"}}}, "atoms_in_the_cell": {"Ba": 9, "Hf": 24, "O": 65, "Zr": 4}, "density_g_per_cm3": 7.698, "youngs_modulus_gpa": 105.089, "mean_coordination": 6.676, "mean_bond_length_angstrom": 2.35, "formation_energy_ev_per_atom": -3.635, "bulk_modulus_gpa": 84.929, "shear_modulus_gpa": 40.613, "failures": [], "structure_from_the_learned_potential": {"cubic_cell_side_angstrom": 11.486, "positions_angstrom": {"Ba": [[7.942, 4.92, 2.29], [4.213, 2.384, 2.981], [2.375, 10.0, 1.88], [5.995, 3.07, 10.417], [0.205, 6.907, 1.138], [4.283, 6.305, 4.078], [8.404, 10.113, 10.186], [11.058, 4.619, 5.587], [10.619, 0.481, 7.484]], "Hf": [[0.344, 9.912, 10.2], [6.361, 9.058, 2.827], [6.206, 4.32, 6.462], [8.824, 5.817, 10.441], [6.302, 6.768, 8.777], [8.031, 6.767, 5.458], [3.038, 5.01, 0.692], [10.024, 10.19, 2.167], [0.497, 4.138, 9.449], [7.964, 10.076, 5.793], [6.531, 0.651, 7.526], [5.118, 10.616, 11.028], [3.543, 2.476, 7.116], [11.006, 1.134, 0.196], [3.456, 10.94, 8.118], [3.0, 5.828, 7.585], [4.626, 10.618, 4.888], [10.105, 7.325, 7.951], [7.415, 0.524, 1.853], [8.684, 3.481, 8.271], [10.712, 8.545, 4.833], [2.636, 1.427, 10.903], [1.814, 0.558, 5.319], [7.678, 2.302, 4.538]], "O": [[6.401, 7.144, 2.242], [7.214, 8.469, 4.591], [0.753, 2.405, 10.431], [6.585, 0.426, 0.027], [0.107, 1.527, 4.903], [3.514, 1.524, 9.165], [5.534, 11.152, 9.008], [1.802, 7.198, 8.545], [1.946, 4.132, 8.016], [9.202, 0.427, 0.828], [10.928, 2.72, 1.467], [8.79, 3.857, 10.316], [1.429, 10.121, 8.429], [8.043, 3.316, 6.336], [7.003, 4.765, 8.445], [2.004, 0.937, 7.276], [11.409, 0.181, 2.21], [10.572, 0.108, 9.951], [2.968, 10.253, 6.064], [7.675, 0.696, 5.711], [4.312, 6.18, 9.027], [5.253, 9.224, 1.026], [1.235, 0.024, 11.444], [9.109, 8.443, 6.431], [3.301, 3.024, 0.361], [10.571, 9.48, 0.39], [0.055, 7.423, 6.457], [2.388, 5.286, 2.458], [6.917, 5.302, 4.676], [9.16, 5.784, 6.888], [8.283, 7.362, 9.09], [6.896, 2.364, 2.482], [5.824, 2.909, 4.96], [6.784, 5.964, 10.741], [7.896, 1.737, 8.653], [9.472, 10.022, 4.322], [6.284, 6.591, 6.795], [3.118, 0.137, 3.818], [3.679, 8.877, 7.977], [3.352, 10.238, 10.142], [10.605, 5.797, 9.325], [1.445, 5.126, 10.898], [5.045, 5.081, 1.081], [5.546, 2.662, 7.706], [2.758, 2.373, 5.274], [0.522, 9.942, 5.661], [10.557, 8.922, 9.03], [11.397, 8.807, 2.951], [4.521, 0.673, 6.636], [4.495, 8.958, 3.807], [3.939, 0.386, 0.602], [7.973, 9.891, 1.902], [3.526, 7.005, 0.17], [1.544, 8.55, 11.044], [5.506, 8.29, 10.1], [8.839, 0.853, 3.364], [2.717, 6.997, 6.002], [8.189, 10.715, 7.684], [4.141, 4.52, 6.494], [6.026, 10.227, 6.259], [9.394, 3.369, 3.978], [9.365, 6.287, 0.698], [10.658, 3.269, 8.013], [6.053, 11.149, 3.342], [9.693, 6.757, 4.287]], "Zr": [[10.551, 1.856, 3.204], [1.782, 8.68, 6.882], [3.164, 8.111, 9.846], [5.518, 7.034, 0.442]]}}, "structure_relaxed_by_dft": {"cubic_cell_side_angstrom": 11.431, "positions_angstrom": {"Ba": [[7.901, 4.868, 2.242], [4.154, 2.359, 2.946], [2.417, 9.926, 1.85], [6.0, 3.018, 10.397], [0.208, 6.885, 1.154], [4.298, 6.255, 4.065], [8.377, 10.054, 10.155], [11.081, 4.579, 5.549], [10.515, 0.539, 7.44]], "Hf": [[0.34, 9.891, 10.159], [6.332, 9.007, 2.822], [6.159, 4.278, 6.44], [8.782, 5.826, 10.406], [6.265, 6.767, 8.732], [8.011, 6.696, 5.426], [3.019, 4.983, 0.707], [9.978, 10.178, 2.173], [0.518, 4.136, 9.392], [7.904, 10.005, 5.776], [6.512, 0.673, 7.489], [5.112, 10.522, 10.942], [3.494, 2.46, 7.06], [10.958, 1.172, 0.194], [3.457, 10.878, 8.071], [3.012, 5.797, 7.541], [4.603, 10.588, 4.868], [10.069, 7.289, 7.911], [7.368, 0.517, 1.837], [8.657, 3.542, 8.221], [10.656, 8.506, 4.802], [2.638, 1.409, 10.837], [1.75, 0.509, 5.281], [7.62, 2.289, 4.509]], "O": [[6.388, 7.093, 2.245], [7.178, 8.39, 4.571], [0.765, 2.411, 10.375], [6.561, 0.403, 0.008], [0.061, 1.542, 4.908], [3.491, 1.487, 9.09], [5.511, 11.086, 8.946], [1.768, 7.122, 8.495], [1.972, 4.09, 7.979], [9.16, 0.457, 0.828], [10.874, 2.778, 1.447], [8.744, 3.856, 10.292], [1.444, 10.042, 8.402], [7.982, 3.255, 6.318], [6.944, 4.758, 8.405], [1.982, 0.906, 7.227], [11.361, 0.227, 2.192], [10.521, 0.133, 9.904], [2.959, 10.195, 6.043], [7.622, 0.671, 5.679], [4.293, 6.16, 9.015], [5.219, 9.169, 1.047], [1.232, 0.029, 11.393], [9.057, 8.367, 6.402], [3.3, 3.013, 0.34], [10.521, 9.456, 0.394], [0.057, 7.386, 6.41], [2.35, 5.241, 2.478], [6.917, 5.213, 4.647], [9.126, 5.688, 6.881], [8.243, 7.343, 9.029], [6.844, 2.364, 2.442], [5.754, 2.848, 4.946], [6.747, 5.955, 10.681], [7.883, 1.766, 8.598], [9.399, 9.963, 4.29], [6.249, 6.549, 6.744], [3.077, 0.12, 3.79], [3.676, 8.795, 7.937], [3.325, 10.181, 10.102], [10.557, 5.772, 9.291], [1.457, 5.133, 10.836], [5.025, 5.053, 1.104], [5.498, 2.653, 7.689], [2.697, 2.353, 5.231], [0.513, 9.932, 5.63], [10.507, 8.885, 8.981], [11.372, 8.793, 2.945], [4.516, 0.669, 6.58], [4.473, 8.916, 3.789], [3.939, 0.378, 0.588], [7.937, 9.85, 1.883], [3.491, 6.979, 0.206], [1.514, 8.497, 10.997], [5.501, 8.294, 10.073], [8.797, 0.851, 3.34], [2.711, 6.962, 5.958], [8.151, 10.654, 7.662], [4.112, 4.495, 6.425], [5.979, 10.139, 6.252], [9.329, 3.38, 3.962], [9.3, 6.332, 0.712], [10.633, 3.284, 7.961], [6.041, 11.103, 3.346], [9.673, 6.708, 4.253]], "Zr": [[10.496, 1.891, 3.186], [1.775, 8.632, 6.843], [3.109, 8.05, 9.801], [5.485, 7.008, 0.457]]}}, "run_times": ["melt and quench on the learned potential PET-MAD-S 1.6 (with VASP's single points, to correct its pressure), 6 runs (100 to 102 atoms): 7,140 to 11,306 s each on 4 vCPUs (AMD EPYC).", "r²SCAN+rVV10 relaxation in VASP, 6 runs (100 to 102 atoms): 528 to 1,411 s each on 16 vCPUs (AMD EPYC, Intel Xeon).", "r²SCAN response to a field in VASP, 4 runs (100 to 102 atoms): 1,309 to 3,400 s each on 16 vCPUs (AMD EPYC, Intel Xeon).", "r²SCAN+rVV10 force constants in VASP, 4 runs (100 to 102 atoms): 791 to 3,546 s each on 16 vCPUs (AMD EPYC, Intel Xeon).", "r²SCAN+rVV10 elastic constants in VASP, 6 runs (100 to 102 atoms): 1,140 to 2,977 s each on 16 vCPUs (AMD EPYC, Intel Xeon).", "HSE06 levels in VASP, 4 runs (100 to 102 atoms): 313 to 606 s each on 16 vCPUs (AMD EPYC, Intel Xeon).", "r²SCAN optical spectrum in VASP, 4 runs (100 to 102 atoms): 735 to 1,641 s each on 16 vCPUs (AMD EPYC, Intel Xeon)."]}